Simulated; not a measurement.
{"formula": "NaCeIrH6", "space_group": "F-43m", "property": "Mössbauer parameters", "of": {"nucleus": "193Ir"}, "method": {"name": "r²SCAN", "program": "dft", "known_error": "These runs use the DFT code's usual PAW data, as the ground state did."}, "notes": ["The hyperfine field rests on the calculated magnetic order, leaves out its orbital and dipolar parts, which can be as large, and isn't given as a value. It has hardly been tested at this nucleus, and may be several times off.", "Spin–orbit coupling is left out, which can move the gradients at and beside Ce and Ir. In our tests it moved some heavy elements' by next to nothing, and Bi's in Bi₂Se₃ by over half.", "The gradients are those of the magnetic state, whose order, uneven filling of the orbitals or slight distortion can give a site a gradient or an asymmetry that the structure's symmetry forbids.", "The line was fitted to shifts from −2.26 to +0.26 mm/s, so one outside that range may be further off.", "The remaining notes are on the crystal's structure and ground state.", "r²SCAN leaves the 4f electron of trivalent Ce at the Fermi level, which can make an insulator a metal. A partly filled 4f shell has several states in r²SCAN, and a calculation can end in one that is up to 0.1 eV per atom above the lowest.", "r²SCAN can give a metal moments that are too large, or that the real one lacks, and can choose the wrong order."], "structure": {"cell": {"a": 7.329}, "sites": [["Na", "4a", 0, 0, 0], ["Ce", "4b", 0.5, 0.5, 0.5], ["Ir", "4c", 0.25, 0.25, 0.25], ["H", "24g", 0.0182, 0.25, 0.25]], "relaxed_in": "r²SCAN", "starting_structure": "a guess, made by putting other elements into another crystal's structure, and relaxing or resizing it with learned potentials"}, "values": {"sites": {"Ir": {"isomer_shift_mm_per_s": 0.27, "quadrupole_splitting_mm_per_s": -0.03, "Vzz_1e21_V_per_m2": -0.182, "asymmetry": 0, "Vzz_axis": "along ⟨111⟩", "contact_hyperfine_field_T": null}}}, "ground_state": {"method": "r²SCAN", "program": "dft", "energy_above_hull_meV_per_atom": 2, "magnetic_order": "antiferromagnetic"}, "notes_on_the_results": {"notes": ["The parameters are for atoms at rest. Velocities are for the γ ray of 73 keV. The splitting has the sign of eQVzz, for the ground level's tabulated quadrupole moment Q of +751 mb (Stone, IAEA, INDC(NDS)-0833, 2021).", "At Ir the calculation gives a contact hyperfine field of size 3.6 T.", "By Löwdin's projections in the DFT code, Ir's d orbitals hold 8.05 electrons, and dxy + dx²−y² − (dxz + dyz)/2 − dz² is 0.00, with z along the axis of Vzz. These counts move charge from anions to cations, so they compare only between sites with like neighbours, and to about 0.03 electron. A positive imbalance makes Vzz more positive, but uneven p orbitals, which aren't counted, often outweigh it.", "The isomer shift is against Ir metal, from the density at the nucleus by a straight line that is fitted to the measured shifts of 7 sites. So few sites make the known error itself unsure, and five of them are complex ions, which we calculated in salts of our own choice.", "The structure's symmetry would allow no gradient at Ir, but the magnetic order, or a distortion too slight to be shown, breaks that symmetry."]}, "run_times": {"this_property": ["r²SCAN single point with electric field gradients (18 atoms, 864 k-points, spin-polarised): 2.0 min on 4 vCPUs (Intel Xeon).", "r²SCAN single point with electric field gradients on a coarser k-mesh as a check (18 atoms, 500 k-points, spin-polarised): 1.9 min on 4 vCPUs (Intel Xeon).", "r²SCAN single point (18 atoms, 512 k-points, spin-polarised): 35 s on 16 vCPUs (Intel Xeon).", "Together these used 25 vCPU-minutes."]}}